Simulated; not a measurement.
{"formula": "Hg2CdTe2Se", "space_group": "Cmc2_1", "property": "quasiparticle band gap", "method": {"name": "G₀W₀ from HSE06, without phonons or spin–orbit coupling", "program": "dft", "known_error": "In our tests on six crystals whose gaps in r²SCAN are too narrow to start from, G₀W₀ from HSE06 without spin–orbit coupling was 0.1 to 0.5 eV wider than the measured gap."}, "notes": ["Spin–orbit coupling on Hg and Te can narrow the gap by tenths of an eV or more where their p or d states form a band edge, above all a degenerate one.", "The DFT code gives the quasiparticle levels, and our own scripts extrapolate them in plane waves and k-points and interpolate them onto a denser mesh of k-points."], "caution": "The crystal's structure or ground state is in some doubt; see the notes after the results.", "values": {"band_gap_eV": 0.57, "gap_type": "direct", "valence_top_at": "Γ", "conduction_bottom_at": "Γ", "least_direct_gap_eV": 0.57, "numerical_error_eV": 0.06, "quasiparticle_weight_at_valence_top": 0.73, "quasiparticle_weight_at_conduction_bottom": 0.76, "gap_between_the_same_states_in_HSE06_eV": 0.48, "gap_between_the_same_states_with_bare_exchange_eV": 5.2, "band_gap_with_spin_orbit_eV": null}, "structure": {"cell": {"a": 13.534, "b": 7.8, "c": 7.412}, "sites": [["Hg", "8b", 0.162, 0.1741, 0], ["Cd", "4a", 0, 0.3512, 0.4734], ["Te", "8b", 0.1625, 0.1696, 0.6183], ["Se", "4a", 0, 0.3384, 0.1166]], "relaxed_in": "r²SCAN+rVV10", "starting_structure": "a calculated one from the Alexandria database"}, "ground_state": {"method": "r²SCAN+rVV10", "program": "dft", "energy_above_hull_meV_per_atom": 36, "band_gap_eV": 0.0, "band_gap_with_spin_orbit_eV": 0.0, "magnetic_order": "none"}, "notes_on_the_results": {"notes": ["On 24 k-points, with the screening and the empty bands cut off at 100 eV, G₀W₀'s gap is an unconverged 0.50 eV. Extrapolating the mesh, from 6 and 24 points, changes that by +0.03 eV. Extrapolating the basis, by runs with harder PAW files and cutoffs of up to 260 eV on a coarser mesh, and by a remainder that is fitted to higher cutoffs in small cells, changes it by +0.04 eV. The numerical error is about ±0.06 eV, mostly from the basis.", "Spin–orbit coupling leaves r²SCAN with little or no gap, so its effect isn't estimated.", "The gap with spin–orbit coupling isn't given. The coupling's effect is taken from r²SCAN's band edges, and without a hybrid the crystal has hardly any gap.", "The remaining notes are on the crystal's structure and ground state.", "The ground state's bands, in r²SCAN+rVV10, touch or overlap only slightly, and that functional can close a real gap."]}, "run_times": {"this_property": ["G₀W₀@HSE06 quasiparticle energies with their ground state, 2 runs (12 atoms, 996 bands, 100 eV screening cutoff): 45 s (2 k-points) and 2.2 min (6 k-points) on 4 vCPUs (AMD EPYC).", "G₀W₀@HSE06 quasiparticle energies with their ground state (12 atoms, 24 k-points, 996 bands, 100 eV screening cutoff): 71 s on 60 vCPUs (Intel Xeon).", "G₀W₀@HSE06 quasiparticle energies with their ground state, 3 runs (12 atoms, 2 k-points): from 22 s (1,064 bands, 105 eV screening cutoff) to 2.5 min (3,832 bands, 260 eV screening cutoff) on 16 vCPUs (AMD EPYC), summing to 3.9 min.", "r²SCAN+rVV10 single point with band energies (12 atoms, 120 k-points, bands at 6 k-points): 14 s on 16 vCPUs (AMD EPYC).", "r²SCAN single point (12 atoms, 3×3×3 k-mesh): 14 s on 4 vCPUs (AMD EPYC).", "r²SCAN single point (12 atoms, 240 k-points): 23 s on 16 vCPUs (AMD EPYC).", "r²SCAN single point with band energies (12 atoms, 120 k-points, bands at 122 k-points): 32 s on 16 vCPUs (AMD EPYC).", "r²SCAN single point with band energies, 3 runs (12 atoms, 120 k-points): from 37 s (bands at 1 k-point) to 39 s (bands at 4 k-points) on 4 vCPUs (AMD EPYC), summing to 1.9 min.", "r²SCAN+SOC single point with band energies (12 atoms, 72 k-points, with a search for the band edges over many further k-points): 51 s on 16 vCPUs (Intel Xeon).", "Together these used 3.1 vCPU-hours."]}}